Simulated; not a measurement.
{"formula": "ScFe4Al", "space_group": "F-43m", "property": "surface energy and work function", "of": {"face": "(1 1 0)", "termination": "half a plane of Fe, with ScFe2Al at 1.22 Å beneath it as cut"}, "method": {"name": "r²SCAN on a slab", "program": "dft", "known_error": "In our r²SCAN tests on four faces of Fe and Ni, work functions were 0.25 to 1.0 eV too low, and Fe's mean surface energy matched measurement; other magnets' are untested."}, "notes": ["The slab was started in the crystal's magnetic order, and no other was tried at the face.", "The surface stress is rough: in our test on one face of a metal, it went from 0.8 to 1.9 N/m with the mesh and the thickness.", "The moments are sizes, for each element's outermost atoms, however deep those lie. Each is within a sphere whose radius is about 0.4 of its atom's shortest bond, so a change in that bond at the face changes the value by that alone.", "The cut leaves half of one plane on each side, and a face that ends in a whole plane can have very different values.", "The cut breaks 20.7 Fe–Al (2.86 Å), 20.7 Sc–Fe (2.86 Å), 17.8 Fe–Fe (2.44 Å) and 5.9 Sc–Al (2.99 Å) bonds per nm², for the two new faces together.", "The slab is bare and stoichiometric. A learned potential (PET-OMat) chose its cut and starting positions, from which r²SCAN relaxed it. A reconstruction may have been missed, and no other thickness was tried.", "The remaining notes are on the crystal's structure and ground state.", "r²SCAN puts the magnetic metals Cr, Fe and Co too low in energy beside many of their compounds, so one that has been made can seem unstable, most of all where that element is among its competing phases.", "r²SCAN can give a metal moments that are too large, or that the real one lacks, and can choose the wrong order."], "values": {"surface_energy_J_per_m2": 1.98, "work_function_eV": 3.73, "tensile_surface_stress_averaged_over_directions_N_per_m": 1.3, "outer_atoms_move_out_from_slab_middle_A": {"Fe": -0.13}, "moment_within_spheres_of_topmost_atoms_μB": {"Fe": 2.83, "Sc": 0.46}, "their_moment_within_spheres_in_the_crystal_μB": {"Fe": 2.46, "Sc": 0.46}}, "structure": {"cell": {"a": 6.909}, "sites": [["Sc", "4a", 0, 0, 0], ["Fe", "16e", 0.6251, 0.6251, 0.6251], ["Al", "4c", 0.25, 0.25, 0.25]], "relaxed_in": "r²SCAN", "starting_structure": "a calculated one from the Alexandria database", "slab": {"atoms": 60, "thickness_A": 12.2, "surface_cell": {"a": 6.91, "b": 9.77, "gamma": 90.0}}}, "ground_state": {"method": "r²SCAN", "program": "dft", "energy_above_hull_meV_per_atom": 68, "magnetic_order": "ferromagnetic"}, "notes_on_the_results": {"notes": ["Another cut of this face gives 1.96 J/m², as the mean of its two sides."]}, "run_times": {"this_property": ["The learned potential PET-OMat, first guess at the structure, which DFT may not use (6 atoms): 11 s on 4 vCPUs (AMD EPYC).", "The learned potential PET-OMat, screening and relaxations of candidate slabs, 4 runs (at most 96 atoms): from 26 s (1 face) to 3.3 min (7 faces) on 16 vCPUs, summing to 4.7 min.", "r²SCAN relaxation in a fixed cell, 7 runs (spin-polarised, cell with vacuum): from 34 s (18 atoms, 64 k-points, 4 steps) to 6.1 min (60 atoms, 24 k-points, 5 steps) on 16 vCPUs (Intel Xeon), summing to 24 min.", "r²SCAN single point, 12 runs (spin-polarised): from 51 s (18 atoms, 144 k-points, cell with vacuum) to 8.4 min (60 atoms, 48 k-points, cell with vacuum) on 16 vCPUs (Intel Xeon), summing to 35 min.", "r²SCAN single point, 2 runs (6 atoms, spin-polarised): 3.8 min (2,448 k-points) and 4.2 min (2,736 k-points) on 4 vCPUs (Intel Xeon).", "Together these used 17 vCPU-hours.", "These runs were for 7 cuts of its faces together."]}}